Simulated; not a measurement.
{"formula": "Au2InGaSe4", "space_group": "I-4", "property": "Bader charges", "method": {"name": "r²SCAN+rVV10, with Bader's analysis of the density", "program": "our DFT code", "known_error": "In our tests on over 100 crystals, our DFT code's and VASP's mean charges of an element differed by 0.01 e in the median, and by about 0.3 e at most, in perchlorates, where our DFT code's match a calculation with all the electrons."}, "notes": ["A Bader charge is not an oxidation state: in a salt it's usually smaller, and in an alloy it also counts how the atoms share the space.", "Our own script averages the atoms' charges, and gives any maximum of the density on a bond between two like atoms of a non-metal or metalloid to those atoms.", "Electrons between the atoms, as in an electride, count as an atom's unless the density has a maximum there.", "The values leave out spin–orbit coupling."], "caution": "The crystal's structure or ground state is in some doubt; see the notes after the results.", "values": {"mean_charges_e": {"Au": 0.04, "In": 1.12, "Ga": 1.05, "Se": -0.56}, "mean_basin_volumes_Å3": {"Au": 26.9, "In": 21.1, "Ga": 15.0, "Se": 28.8}}, "structure": {"cell": {"a": 5.954, "c": 11.577}, "sites": [["Au", "2a", 0, 0, 0], ["Au", "2c", 0, 0.5, 0.25], ["In", "2b", 0, 0, 0.5], ["Ga", "2d", 0, 0.5, 0.75], ["Se", "8g", 0.2359, 0.2607, 0.8687]], "relaxed_in": "r²SCAN+rVV10", "starting_structure": "a calculated one from the Alexandria database"}, "ground_state": {"method": "r²SCAN+rVV10", "program": "our DFT code", "energy_above_hull_meV_per_atom": 114, "magnetic_order": "none"}, "notes_on_the_results": {"notes": ["The remaining notes are on the crystal's structure and ground state.", "The ground state's bands, in r²SCAN+rVV10, touch or overlap only slightly, and that functional can close a real gap."]}, "run_times": {"this_property": ["Our DFT code, r²SCAN+rVV10 single point with Bader charges (8 atoms, 200 k-points): 39 s on 4 vCPUs (AMD EPYC)."]}}